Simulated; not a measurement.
{"formula": "C16H19ClO2S", "space_group": "P-1", "property": "Bader charges", "method": {"name": "r²SCAN+rVV10, with Bader's analysis of the density", "program": "our DFT code", "known_error": "In our tests on over 100 crystals, our DFT code's and VASP's mean charges of an element differed by 0.01 e in the median, and by about 0.3 e at most, in perchlorates, where our DFT code's match a calculation with all the electrons."}, "notes": ["Sites are numbered by element in the order of the structure's list, and are given only where an element's atoms differ by 0.05 e or more.", "A Bader charge is not an oxidation state: in a salt it's usually smaller, and in an alloy it also counts how the atoms share the space.", "Our own script averages the atoms' charges, and gives any maximum of the density on a bond between two like atoms of a non-metal or metalloid to those atoms.", "The remaining notes are on the crystal's structure and ground state.", "In a crystal of molecules, the gap in r²SCAN+rVV10 was typically 35 to 45% narrower than by G₀W₀ in our tests."], "values": {"mean_charges_e": {"C": 0.05, "H": 0.03, "O": -1.25, "S": 1.34, "Cl": -0.26}, "charges_of_unlike_sites_e": {"C1": 0.03, "C2": 0.0, "C3": 0.02, "C4": 0.0, "C5": 0.04, "C6": 0.02, "C7": 0.03, "C8": 0.0, "C9": -0.12, "C10": 0.46, "C11": 0.05, "C12": 0.0, "C13": 0.01, "C14": 0.44, "C15": -0.01, "C16": -0.17, "H1": 0.06, "H2": 0.07, "H3": 0.05, "H4": 0.11, "H5": 0.07, "H6": 0.0, "H7": 0.02, "H8": 0.0, "H9": -0.02, "H10": 0.09, "H11": 0.03, "H12": 0.01, "H13": 0.04, "H14": -0.02, "H15": 0.01, "H16": 0.04, "H17": 0.0, "H18": 0.04, "H19": 0.02, "O1": -1.34, "O2": -1.15}, "mean_basin_volumes_Å3": {"C": 9.2, "H": 6.7, "O": 16.0, "S": 16.6, "Cl": 30.4}}, "structure": {"cell": {"a": 5.741, "b": 11.396, "c": 12.201, "alpha": 68.21, "beta": 77.19, "gamma": 83.37}, "sites": [["C", "2i", 0.0044, 0.3381, 0.3406], ["C", "2i", 0.0702, 0.6457, 0.0079], ["C", "2i", 0.0752, 0.1888, 0.7661], ["C", "2i", 0.0962, 0.4484, 0.3372], ["C", "2i", 0.1228, 0.2645, 0.2757], ["C", "2i", 0.171, 0.2143, 0.6329], ["C", "2i", 0.2145, 0.0915, 0.6073], ["C", "2i", 0.2448, 0.0992, 0.8428], ["C", "2i", 0.2835, 0.9764, 0.8172], ["C", "2i", 0.2994, 0.6509, 0.9238], ["C", "2i", 0.3164, 0.4914, 0.2652], ["C", "2i", 0.3431, 0.307, 0.2023], ["C", "2i", 0.3814, 0.999, 0.6846], ["C", "2i", 0.4299, 0.4186, 0.1983], ["C", "2i", 0.4285, 0.606, 0.2594], ["C", "2i", 0.4758, 0.7364, 0.8776], ["H", "2i", -0.0049, 0.5002, 0.3921], ["H", "2i", 0.0801, 0.3425, 0.0372], ["H", "2i", 0.0564, 0.7219, 0.0429], ["H", "2i", 0.0494, 0.1787, 0.2814], ["H", "2i", 0.053, 0.5553, 0.0829], ["H", "2i", 0.0423, 0.0477, 0.6269], ["H", "2i", 0.0999, 0.8538, 0.2066], ["H", "2i", 0.0467, 0.2771, 0.579], ["H", "2i", 0.05, 0.278, 0.7825], ["H", "2i", 0.1152, 0.9266, 0.8482], ["H", "2i", 0.1759, 0.0797, 0.9388], ["H", "2i", 0.2898, 0.1104, 0.512], ["H", "2i", 0.3262, 0.6453, 0.3252], ["H", "2i", 0.3389, 0.2639, 0.6055], ["H", "2i", 0.4017, 0.9098, 0.6685], ["H", "2i", 0.3895, 0.4175, 0.7237], ["H", "2i", 0.4182, 0.1426, 0.8205], ["H", "2i", 0.4413, 0.6794, 0.1699], ["H", "2i", 0.4406, 0.9617, 0.3404], ["O", "2i", 0.2744, 0.0804, 0.1312], ["O", "2i", 0.3533, 0.5558, 0.8781], ["S", "2i", 0.4772, 0.8714, 0.9162], ["Cl", "2i", 0.2717, 0.71, 0.5668]], "relaxed_in": "r²SCAN+rVV10", "starting_structure": "a measured one from the Crystallography Open Database"}, "ground_state": {"method": "r²SCAN+rVV10", "program": "our DFT code", "energy_above_hull_meV_per_atom": 162, "magnetic_order": "none"}, "notes_on_the_results": {"notes": ["The basins leave out 2% of the cell, where the density is under 0.001 electrons per bohr³."]}, "run_times": {"this_property": ["Our DFT code, r²SCAN+rVV10 single point with Bader charges (78 atoms, 60 k-points): 66 s on 16 vCPUs (Intel Xeon)."]}}